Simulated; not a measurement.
{"material": "amorphous In₀.₆Y₀.₄O₀.₉₁N₀.₃₉ on GaAs", "family": "amorphous insulators on silicon, germanium and other cubic channels", "design": {"channel": "GaAs", "host": "In", "guest": "Y", "share": 0.4, "nitrogen": 0.3}, "what": "one cell of amorphous In₀.₆Y₀.₄O₀.₉₁N₀.₃₉", "formula": "In30Y20N20O45", "method": "Quenched from the melt with the learned potential PET-MAD, which also gave the vibrations, and relaxed with its cell in r²SCAN (our DFT code). The gap with vibrations is from one snapshot, so its difference from the gap at rest is noisy. A gap is at Γ. It passes over one filled level for every 20 anions, and up to as many empty ones that are spread over fewer than ten atoms. The optical permittivity is from r²SCAN in VASP.", "check_against_measurements": {"summary": "This method failed its check, against internal photoemission from one group on 12 channels and photoemission from seven groups on silicon. Between channels, a change in the insulator's conduction edge over the channel's valence edge was 0.68 eV off (root mean square), where 0.5 was allowed and predicting no change gives 0.70. A change of insulator was 0.69 eV off for electrons, against 0.64, and 0.87 for holes, against 0.92. Without silica, both were about twice as far off as predicting no change. Against internal photoemission, the conduction edges of insulators other than silica lay 0.5 eV too low on silicon, on average, and 0.5 eV too high on germanium. Barriers for holes were 0.7 eV too high on average, and Al₂O₃'s and HfO₂'s on silicon 0.9 to 2.3 eV too high. Nine of the alloy channels weren't compared, SiGe among them. The channel's gap, which the barrier for electrons subtracts, is unchecked, as are the density, the permittivity and the bonds.", "properties": {}}, "caveats": ["By our own rule, a cell is partly crystallised if its cations' strongest Bragg peak is over half a perfect crystal's. Glassy ones have 0.15 to 0.4 of it, and some lie between.", "The hybrid's gaps of these glasses can miss those of real films by about 2 eV either way. Silica's is 9.9 eV against a measured 8.9 (Afanas'ev and Stesmans, 2000)."], "quench_ps": 14.1, "partly_crystallised": false, "density_g_cm3": 5.853, "optical_permittivity_zz": 5.061, "gap_ev": {"r2scan": 1.482, "hse06": 2.21, "dielectric_dependent_pbe0": 2.532, "dielectric_dependent_pbe0_with_vibrations": 2.375}, "cations": {"In": {"anions_around": 4.567, "median_bond_angstrom": 2.161}, "Y": {"anions_around": 5.95, "median_bond_angstrom": 2.313}}, "largest_force_left_ev_angstrom": 0.047, "structure_from_learned_potential": {"lattice_angstrom": [[12.143, 0.0, 0.0], [0.0, 12.143, 0.0], [0.0, 0.0, 12.143]], "sites_fractional": [["N", 0.4515, 0.9731, 0.8411], ["In", 0.6272, 0.6576, 0.6031], ["N", 0.7199, 0.5248, 0.2074], ["N", 0.9546, 0.4576, 0.7299], ["In", 0.4116, 0.1296, 0.7664], ["O", 0.8497, 0.7305, 0.7805], ["Y", 0.309, 0.0392, 0.0119], ["Y", 0.6995, 0.6853, 0.8967], ["In", 0.7859, 0.5347, 0.3745], ["Y", 0.892, 0.122, 0.9765], ["O", 0.2119, 0.7609, 0.4234], ["In", 0.4943, 0.4811, 0.4491], ["O", 0.6387, 0.4123, 0.3996], ["Y", 0.2855, 0.6019, 0.3939], ["O", 0.4573, 0.446, 0.6299], ["Y", 0.1703, 0.2659, 0.8898], ["In", 0.4789, 0.1133, 0.5155], ["In", 0.4806, 0.8605, 0.1605], ["N", 0.494, 0.2847, 0.1763], ["Y", 0.121, 0.5006, 0.1061], ["N", 0.1261, 0.979, 0.471], ["N", 0.5978, 0.7815, 0.279], ["Y", 0.0641, 0.3742, 0.3579], ["O", 0.6059, 0.6014, 0.7661], ["O", 0.3776, 0.8686, 0.3002], ["Y", 0.1009, 0.9915, 0.8098], ["O", 0.777, 0.0161, 0.66], ["N", 0.0999, 0.8183, 0.2075], ["Y", 0.589, 0.9403, 0.699], ["N", 0.5978, 0.1504, 0.4033], ["O", 0.9815, 0.8861, 0.6634], ["In", 0.047, 0.709, 0.336], ["N", 0.0388, 0.6742, 0.0252], ["O", 0.0844, 0.4203, 0.9491], ["O", 0.9473, 0.9496, 0.9017], ["O", 0.1034, 0.3638, 0.538], ["O", 0.883, 0.3907, 0.3732], ["In", 0.4879, 0.8132, 0.4198], ["Y", 0.2107, 0.9247, 0.3093], ["N", 0.3497, 0.6641, 0.8169], ["Y", 0.7461, 0.2655, 0.4361], ["In", 0.1313, 0.1842, 0.1534], ["In", 0.7992, 0.4473, 0.6488], ["N", 0.434, 0.5417, 0.2794], ["In", 0.3851, 0.6164, 0.6585], ["In", 0.9744, 0.6461, 0.8645], ["Y", 0.7001, 0.9849, 0.4575], ["O", 0.2454, 0.1071, 0.8334], ["O", 0.9166, 0.2245, 0.822], ["O", 0.2513, 0.5518, 0.5677], ["N", 0.3431, 0.1763, 0.6059], ["In", 0.3614, 0.3798, 0.2471], ["O", 0.5726, 0.1245, 0.6756], ["O", 0.3382, 0.3935, 0.4205], ["In", 0.4251, 0.6326, 0.9797], ["In", 0.7745, 0.821, 0.2769], ["O", 0.493, 0.2549, 0.8535], ["O", 0.4683, 0.4639, 0.95], ["O", 0.1937, 0.3506, 0.2089], ["O", 0.9115, 0.0158, 0.1241], ["In", 0.1332, 0.8243, 0.5676], ["In", 0.8324, 0.9057, 0.7839], ["O", 0.7184, 0.9954, 0.2705], ["In", 0.8729, 0.0847, 0.2703], ["In", 0.595, 0.9934, 0.9544], ["N", 0.3687, 0.7975, 0.0358], ["N", 0.8555, 0.8763, 0.4317], ["N", 0.0018, 0.2148, 0.2646], ["O", 0.0642, 0.1255, 0.6647], ["Y", 0.2886, 0.3605, 0.5938], ["O", 0.6744, 0.8639, 0.8596], ["Y", 0.8634, 0.7573, 0.5719], ["O", 0.7277, 0.0845, 0.8971], ["In", 0.2005, 0.7569, 0.069], ["In", 0.8806, 0.3242, 0.1917], ["N", 0.7725, 0.5836, 0.5427], ["Y", 0.7329, 0.1888, 0.745], ["Y", 0.8874, 0.3951, 0.8994], ["O", 0.7376, 0.2375, 0.2415], ["O", 0.1117, 0.6407, 0.7606], ["In", 0.5735, 0.6247, 0.2053], ["O", 0.2645, 0.5747, 0.0254], ["In", 0.8627, 0.6074, 0.1241], ["In", 0.5824, 0.117, 0.2325], ["O", 0.5838, 0.6672, 0.0351], ["In", 0.2158, 0.0666, 0.5854], ["N", 0.5184, 0.94, 0.5298], ["In", 0.9825, 0.2834, 0.6628], ["O", 0.2385, 0.3957, 0.767], ["O", 0.2921, 0.2302, 0.0182], ["N", 0.4735, 0.6541, 0.5109], ["O", 0.0265, 0.6861, 0.5197], ["In", 0.332, 0.8402, 0.8434], ["O", 0.6936, 0.813, 0.6179], ["O", 0.0779, 0.1466, 0.99], ["In", 0.215, 0.5417, 0.8582], ["O", 0.2325, 0.0489, 0.1747], ["O", 0.8398, 0.1114, 0.4367], ["O", 0.8456, 0.2861, 0.0326], ["N", 0.5052, 0.0266, 0.099], ["Y", 0.971, 0.8587, 0.0686], ["O", 0.1896, 0.9031, 0.9432], ["N", 0.8178, 0.2789, 0.602], ["In", 0.6298, 0.3791, 0.2184], ["O", 0.1312, 0.5494, 0.3175], ["O", 0.8164, 0.7766, 0.1092], ["In", 0.4473, 0.303, 0.0104], ["O", 0.8829, 0.6642, 0.3009], ["O", 0.2237, 0.9037, 0.6957], ["O", 0.832, 0.5667, 0.9514], ["Y", 0.5448, 0.4256, 0.793], ["O", 0.9608, 0.4698, 0.1673], ["Y", 0.9535, 0.0199, 0.5388], ["Y", 0.0751, 0.5402, 0.6167], ["O", 0.7162, 0.376, 0.7964]]}, "structure_after_r2scan": {"lattice_angstrom": [[12.248, -0.091, -0.106], [-0.091, 12.13, 0.225], [-0.106, 0.225, 11.889]], "sites_fractional": [["N", 0.4621, 0.9778, 0.8313], ["In", 0.6258, 0.6646, 0.6129], ["N", 0.7023, 0.5251, 0.2184], ["N", 0.9575, 0.4862, 0.7418], ["In", 0.415, 0.1364, 0.7678], ["O", 0.8332, 0.7301, 0.7664], ["Y", 0.303, 0.0571, 0.0238], ["Y", 0.7031, 0.6948, 0.91], ["In", 0.7783, 0.5293, 0.3833], ["Y", 0.9064, 0.1136, 0.9809], ["O", 0.1792, 0.7528, 0.4408], ["In", 0.4899, 0.4815, 0.461], ["O", 0.6311, 0.4038, 0.4176], ["Y", 0.2886, 0.6283, 0.3792], ["O", 0.4531, 0.4487, 0.6475], ["Y", 0.1594, 0.2838, 0.8951], ["In", 0.477, 0.1251, 0.5081], ["In", 0.4746, 0.8601, 0.1604], ["N", 0.482, 0.2807, 0.1868], ["Y", 0.1207, 0.5045, 0.1135], ["N", 0.1321, 0.9713, 0.4717], ["N", 0.5969, 0.7896, 0.2804], ["Y", 0.0565, 0.376, 0.3593], ["O", 0.6023, 0.6113, 0.7794], ["O", 0.3592, 0.8112, 0.304], ["Y", 0.1126, 0.0181, 0.8239], ["O", 0.7739, 0.0222, 0.6579], ["N", 0.1021, 0.7955, 0.197], ["Y", 0.5911, 0.9473, 0.6903], ["N", 0.6034, 0.1399, 0.4006], ["O", 0.9672, 0.8698, 0.6423], ["In", 0.0351, 0.6944, 0.334], ["N", 0.0746, 0.6688, 0.9706], ["O", 0.072, 0.4087, 0.9751], ["O", 0.9528, 0.9518, 0.8888], ["O", 0.1023, 0.3577, 0.5433], ["O", 0.8778, 0.387, 0.3745], ["In", 0.4901, 0.8135, 0.426], ["Y", 0.2051, 0.9071, 0.3134], ["N", 0.3452, 0.677, 0.8164], ["Y", 0.7478, 0.2597, 0.4386], ["In", 0.136, 0.185, 0.1643], ["In", 0.8082, 0.4524, 0.6554], ["N", 0.4303, 0.5366, 0.287], ["In", 0.3775, 0.6143, 0.6616], ["In", 0.9658, 0.6424, 0.8293], ["Y", 0.7001, 0.9804, 0.4454], ["O", 0.2548, 0.1315, 0.8415], ["O", 0.9781, 0.2373, 0.8328], ["O", 0.2597, 0.5464, 0.5488], ["N", 0.345, 0.1783, 0.6049], ["In", 0.3544, 0.3745, 0.2599], ["O", 0.5751, 0.135, 0.6716], ["O", 0.3583, 0.3637, 0.4352], ["In", 0.4274, 0.6301, 0.9777], ["In", 0.7722, 0.8233, 0.2512], ["O", 0.4918, 0.2593, 0.8621], ["O", 0.4813, 0.4675, 0.9593], ["O", 0.1872, 0.3486, 0.2237], ["O", 0.9254, 0.9915, 0.1211], ["In", 0.1332, 0.8202, 0.5956], ["In", 0.836, 0.903, 0.7715], ["O", 0.7245, 0.9998, 0.2511], ["In", 0.8951, 0.0486, 0.2795], ["In", 0.5981, 0.9975, 0.9512], ["N", 0.3758, 0.7935, 0.0314], ["N", 0.873, 0.886, 0.3975], ["N", 0.9993, 0.2019, 0.2692], ["O", 0.0669, 0.1156, 0.655], ["Y", 0.2898, 0.3617, 0.602], ["O", 0.6782, 0.8696, 0.8541], ["Y", 0.8611, 0.7505, 0.5457], ["O", 0.7373, 0.0897, 0.9022], ["In", 0.2121, 0.7561, 0.065], ["In", 0.8769, 0.3103, 0.1942], ["N", 0.7569, 0.583, 0.547], ["Y", 0.7269, 0.1899, 0.7451], ["Y", 0.898, 0.3984, 0.9103], ["O", 0.7238, 0.2515, 0.2389], ["O", 0.1151, 0.6815, 0.7128], ["In", 0.5636, 0.6291, 0.2149], ["O", 0.2724, 0.5673, 0.0377], ["In", 0.8381, 0.5905, 0.1292], ["In", 0.5889, 0.1209, 0.2247], ["O", 0.5823, 0.675, 0.0422], ["In", 0.2237, 0.0638, 0.5789], ["N", 0.5047, 0.9476, 0.5257], ["In", 0.9895, 0.2718, 0.6577], ["O", 0.2143, 0.4306, 0.7674], ["O", 0.2813, 0.244, 0.0348], ["N", 0.4738, 0.6558, 0.5176], ["O", 0.9873, 0.6363, 0.4959], ["In", 0.3382, 0.8534, 0.8482], ["O", 0.6927, 0.8232, 0.5818], ["O", 0.0948, 0.1295, 0.9983], ["In", 0.1978, 0.5828, 0.863], ["O", 0.2385, 0.0484, 0.1942], ["O", 0.8377, 0.1074, 0.4376], ["O", 0.8508, 0.271, 0.0306], ["N", 0.5032, 0.028, 0.0965], ["Y", 0.9801, 0.8426, 0.0499], ["O", 0.1984, 0.9163, 0.9538], ["N", 0.8264, 0.2845, 0.61], ["In", 0.6114, 0.3813, 0.2335], ["O", 0.1356, 0.547, 0.3121], ["O", 0.8194, 0.7654, 0.0835], ["In", 0.4389, 0.3089, 0.0173], ["O", 0.8666, 0.6652, 0.2928], ["O", 0.2227, 0.9229, 0.7095], ["O", 0.8313, 0.5654, 0.954], ["Y", 0.5565, 0.4301, 0.8032], ["O", 0.9538, 0.4665, 0.1696], ["Y", 0.9625, 0.0174, 0.5324], ["Y", 0.0852, 0.5375, 0.6109], ["O", 0.7239, 0.3724, 0.8005]]}, "run_times": ["r²SCAN and HSE06 on the channel's crystal in our DFT code (8 atoms): 46 s on 16 vCPUs (Intel Xeon).", "melt, quench and vibrations of the glass with PET-MAD, 6 runs (115 atoms): 1,806 to 2,741 s each on 4 vCPUs (AMD EPYC).", "r²SCAN relaxation of the glass in our DFT code, 6 runs (115 atoms): 207 to 934 s each on 16 vCPUs (AMD EPYC, Intel Xeon).", "levels of the glass in our DFT code, once with HSE06 and twice with dielectric-dependent PBE0, 6 runs (115 atoms): 429 to 728 s each on 16 vCPUs (AMD EPYC, Intel Xeon).", "melt and quench of the insulator on the channel with PET-MAD, 10 runs (241 atoms): 912 to 1,546 s each on 16 vCPUs (AMD EPYC).", "r²SCAN relaxation of the stack in our DFT code, 10 runs (241 atoms): 264 to 825 s each on 16 vCPUs (AMD EPYC, Intel Xeon)."]}